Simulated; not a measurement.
{"property": "core-level binding energies and their shifts (XPS)", "surface": "Ge(111), with one Cl on each top Ge atom", "species": "The face's own top atoms, with nothing added.", "structure_from": "r²SCAN+rVV10 in our DFT code relaxed it.", "series": ["Core levels of Ge(111), changing how the surface is ended"], "slab": "The slab was cut from the bulk crystal, with 3 bilayers and an H-capped back. The lowest bilayer and its H are held. Here its cell has 54 Ge, 9 H and 9 Cl in all, on 1.25 nm².", "definition": "A binding energy is the energy that takes one electron out of that atom's core shell, with the other electrons relaxed and the nuclei held, as in the main line of an X-ray photoelectron spectrum (XPS). It counts from the clean face's vacuum level, with the substrate's own lines held where they are on the clean face, as spectra are aligned in practice. A measured spectrum counts from the sample's Fermi level, and so lies several eV lower, so it's the distances between the lines here, the substrate's included, that compare with one. A shift is this line less the other, so that a positive one is a higher binding energy. Its initial-state part is the change in the depth of the shell's Kohn–Sham level without a hole, and its final-state part is the rest, which is negative where the hole is better screened. Satellites, multiplets and vibrations are left out.", "method": "Plane-wave PAW DFT in VASP 6.6.1, in r²SCAN, HSE06 and PBEsol, all on that one structure, with a cutoff of 450 eV, real-space projectors, Gaussian smearing of 0.05 eV, a shifted 2×2 mesh, and the Coulomb kernel cut off across the vacuum. The PAW files are Ge_d, H and Cl_GW. Each energy is the difference of two self-consistent total energies, with and without the hole (ΔSCF). The hole is spherical and has no spin, and the rest of the core is frozen. The runs have no spin. The electron leaves the slab. Our own classical correction turns the thin slab, with a hole in every cell, into a thick solid with one hole. It treats the hole as a charge in a layered dielectric (after Komsa and Pasquarello, Phys. Rev. Lett. 110, 095505, 2013), whose permittivity is the slab's own answer to a field in r²SCAN. With a hole the bands' fillings are held, with few or no empty bands, so VASP's warnings of too few bands and of their order are expected. The energy is minimised until a step gains under 3 meV, or for at most 16 steps (twice, if those still gain over 30), in PBEsol from the ground state's orbitals, and then in each other functional from the last one's. That aims at the state which grows out of the ground state, though where the hole pulls an empty level down, electrons can drift into it. Ge's 3d shell is in the valence, so a hole in its 3p shell stands in for one in 3d. HSE06 took one point of that mesh, plus r²SCAN's change from there to the whole mesh. Charges are Bader's, from critic2, and count the hole's own. They're only a rough guide to a shift, since a hole makes its atom's basin swell, and the border between two atoms of one element moves easily. A bond here is a distance within about 0.4 Å of the sum of two covalent radii.", "scale": "The calculation gives only differences, so each functional is made to match one measured line of each element, which no shift depends on: Cl 2p3/2 at 207.39 eV in HCl gas (as given by Beach, 1985); Ge 3d5/2 at 36.85 eV in GeH4 gas (our estimate from the unresolved doublet's 36.9 eV in Perry and Jolly, 1973, on a later calibration).", "known_errors": "Our lab check was on bare and ended faces of Si, Ge, diamond and SiC, small organic molecules on Si and Ge, and bare III–V faces. r²SCAN missed 31 measured shifts between two lines of one element in one sample by 0.12 eV on average, or 25% of their mean size (HSE06 by 0.12 eV and PBEsol by 0.14 eV), and by 0.6 at most, and had the right sign in 24 of the 25 of 0.2 eV or more. It missed 6 distances between lines of unlike elements by 0.17 eV on average, or 0.06% (HSE06 by 0.16 eV and PBEsol by 0.24 eV), and by 0.3 at most. In a change of those from one species or surface to another it missed by 0.23 eV, or 25% of the changes' mean size. That met our own marks. On the molecules by which we chose the PAW files, r²SCAN's shifts differed on average from those of all-electron PySCF, whose whole core relaxes, by 0.09 eV for Cl (3%; 7 molecules; 0.03 eV in the final-state part alone) and 0.04 eV for Ge (1%; 5 molecules; 0.10 eV in the final-state part alone). In tests on a few insulators and semiconductors, a line moved by 0.03 eV on average and 0.16 at most with the holes twice as far apart, at the same coverage (21 holes, in PBEsol); by 0.03 eV on average and 0.10 at most with a thicker slab (9 holes, in PBEsol); by 0.01 eV on average and 0.08 at most with a finer k-mesh (15 holes, in PBEsol); by 0.03 eV on average and 0.13 at most with a cutoff of 600 eV and exact projectors (9 holes, in r²SCAN). A line also depends on its structure: bonds 0.02 Å shorter moved one molecule's Hf 4f by 0.22 eV.", "substrate": {"about": "Its own lines are of a hole on one atom near the clean slab's middle, which is only 6 Å under its outermost atoms, moved by their initial-state shifts to the mean of that element's atoms there.", "binding_energy_eV": {"Ge 3d5/2": {"r²SCAN": 35.44, "HSE06": 35.56, "PBEsol": 35.4}}, "electronic_permittivity_in_the_slab's_middle_in_r²SCAN": 13.6}, "lines": [{"line": "Cl 2p3/2", "atom": "Cl1", "which_is": "Cl bonded to Ge", "atoms_like_it_with_itself": 9, "bond_lengths_ang": {"Ge": [2.15]}, "height_over_the_clean_face's_outermost_heavy_atom_ang": 0.0, "binding_energy_eV": {"r²SCAN": 204.28, "HSE06": 204.28, "PBEsol": 204.22}, "in_r²SCAN": {"bader_charge_without_and_with_the_hole_e": [-0.5, 0.1], "correction_for_the_hole's_images_already_included_eV": 2.42}}, {"line": "Ge 3d5/2", "atom": "Ge2", "which_is": "Ge bonded to Cl and 3 Ge", "atoms_like_it_with_itself": 9, "bond_lengths_ang": {"Cl": [2.16], "Ge": [2.44, 2.44, 2.44]}, "height_over_the_clean_face's_outermost_heavy_atom_ang": -2.2, "binding_energy_eV": {"r²SCAN": 35.9, "HSE06": 36.03, "PBEsol": 35.81}, "shifts": [{"from": "the substrate's own line", "eV": {"r²SCAN": 0.46, "HSE06": 0.47, "PBEsol": 0.41}, "initial-state_part_in_r²SCAN_eV": 0.26, "final-state_part_in_r²SCAN_eV": 0.2}], "in_r²SCAN": {"bader_charge_without_and_with_the_hole_e": [0.51, 0.24], "correction_for_the_hole's_images_already_included_eV": 2.29}}, {"line": "Ge 3d5/2", "atom": "Ge3", "which_is": "Ge bonded to 4 Ge", "atoms_like_it_with_itself": 9, "bond_lengths_ang": {"Ge": [2.44, 2.44, 2.44, 2.45]}, "height_over_the_clean_face's_outermost_heavy_atom_ang": -2.9, "binding_energy_eV": {"r²SCAN": 35.36, "HSE06": 35.48, "PBEsol": 35.32}, "shifts": [{"from": "the substrate's own line", "eV": {"r²SCAN": -0.09, "HSE06": -0.08, "PBEsol": -0.08}, "initial-state_part_in_r²SCAN_eV": -0.13, "final-state_part_in_r²SCAN_eV": 0.04}], "in_r²SCAN": {"bader_charge_without_and_with_the_hole_e": [-0.01, -0.36], "correction_for_the_hole's_images_already_included_eV": 2.28}}], "agreement_of_the_functionals": {"shifts_whose_sign_they_agree_on": 1, "shifts_whose_sign_they_disagree_on": 0, "other_shifts_within_0.1_eV_of_zero_in_one_or_more": 1, "their_mean_span": "0.03 eV, or 11% of the shifts' mean size"}, "structure": {"about": "In Å, with z along the outward normal. The atoms with lines are numbered, and the slab's nearest atoms follow.", "cell_ang": [[12.0, 0.0, 0.0], [-6.0, 10.392, 0.0], [0.0, 0.0, 21.0]], "atoms": ["Cl1 0.00 0.00 0.00", "Ge2 -2.00 3.46 -2.15", "Ge3 -4.00 4.62 -2.93", "Ge 0.00 0.00 -2.15", "Cl -2.00 3.46 0.00", "Ge -2.00 1.16 -2.93", "Ge 0.00 4.62 -2.93", "Ge -6.00 3.47 -2.15", "Ge -4.00 6.93 -2.15", "Ge -4.01 4.62 -5.38"]}, "run_times": ["the ground state of a slab in VASP, in PBEsol and then r²SCAN, with its answer to a field (72 atoms): 1,103 s on 16 vCPUs (AMD EPYC).", "the ground state of a slab in VASP, in PBEsol and then r²SCAN and then HSE06 (72 atoms): 5,516 s on 16 vCPUs (Intel Xeon).", "a core hole of a slab in VASP, in PBEsol and then r²SCAN, 4 runs (72 atoms): 366 to 634 s each on 16 vCPUs (AMD EPYC).", "a core hole of a slab in VASP, in PBEsol and then r²SCAN and then HSE06, 4 runs (72 atoms): 1,900 to 2,834 s each on 16 vCPUs (AMD EPYC, Intel Xeon)."]}